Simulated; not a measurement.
{"material": "amorphous SiO₂/largely crystalline HfO₂ with an oxide layer of 75% Ba and 25% B", "family": "dipole layers between amorphous silica and largely crystalline hafnia", "design": {"dopant": "B", "codopant": "Ba", "share": 75}, "added_cations_1e14_per_cm2": {"B": 1.81, "Ba": 5.44}, "method": "Learned potentials made this structure. NEP89 quenched the two films, and PET-MAD relaxed them, and then, with every mass set to 25 u, melted the middle of the stack at 5000 K, held it at 3200 K for 4.5 ps, cooled it to 1400 K in 9 ps and then to 100 K, and relaxed it. r²SCAN at 500 eV (PAW, Γ point, dipole correction) then relaxed it for up to 12 steps, towards 0.12 eV/Å. Atoms tagged 0 stayed where the potentials put them, and those tagged 2 moved as one body. The undoped stacks' and crystalline oxides' values were calculated beforehand in the DFT code, with the same PAW files. A threshold shift is the vacuum step of a blank, which is the same stack with a layer of HfO₂, less this stack's.", "check_against_measurements": "This method missed its check: for six elements, differences between mean shifts were 0.32 V off, where 0.25 was allowed and predicting no change gives 0.44. That supports a large change's direction, and not its size. The other quantities are unchecked. No measured shift was compared for B. No measured shift was compared for Ba.", "limits": "There is no silicon channel, gate metal or fixed charge, and the layer was put at the interface by hand. The potentials have no explicit long-range electrostatics. PET-MAD's energies favour large dipoles more than r²SCAN's do, so it probably exaggerates differences between layers. The slab's free faces can set its gap. The melt's height is fixed by an assumed volume for each oxide, which the added thickness mostly repeats.", "note": "This is one small glass. Its step scatters from glass to glass by 0.6 to 1.2 V, depending on the layer, so only the mean of many is a prediction. A state's shares are as the DFT code divides it among the atoms, and another division would give other shares.", "zero_of_the_shifts": "The blank only adds HfO₂ to HfO₂, which should shift nothing, yet its vacuum step lies 0.26 ± 0.05 V from that of the stack with no layer, for an unknown cause. So the zero of these shifts is unsure by about that much, and those from the blank were mostly more negative than the measured ones.", "threshold_shift_of_all_cells_V": {"mean": -1.201, "standard_error": 0.093, "cells": 127, "mean_from_the_stack_with_no_layer": -0.94}, "r2SCAN": {"vacuum_step_hafnia_less_silica_eV": -0.16, "slab_gap_eV": 3.922, "highest_filled_state_shares": {"O": 0.93, "Si": 0.0, "Hf": 0.05, "Ba": 0.02, "B": 0.0}, "lowest_empty_state_shares": {"O": 0.65, "Si": 0.15, "Hf": 0.03, "Ba": 0.15, "B": 0.02}, "threshold_shift_V": -1.07, "largest_force_left_eV_per_angstrom": 1.528, "dopants": {"B": {"effective_coordination_number": 2.43, "oxygen_bond_angstrom": 1.328, "share_of_its_oxygens_on_Si": 0.4, "share_of_its_oxygens_on_Hf": 0.0}, "Ba": {"effective_coordination_number": 4.72, "oxygen_bond_angstrom": 2.666, "share_of_its_oxygens_on_Si": 0.45, "share_of_its_oxygens_on_Hf": 0.5}}, "Si_O_Si_bridges": 43, "oxygens_on_one_Si": 10, "O_O_bonds": 0}, "structure_from_the_learned_potentials": {"cell_angstrom": [10.5, 10.5, 30.0], "elements": "O Si O O Si Si O O O O O Si O Si O Si O O Si O O O O Si Si O Si O Si O Si O O O Si Si O O Si O O O Si O Si O Si Si Si O O O Si Si O O O Si O O O O O O O Si O O O O O O O O O Hf Hf O O O O O O O O Hf O O O O O O O Hf O O O O O O Hf Hf O O O O Hf O Hf Hf O O O Hf Hf O O O O Hf O O O Hf O Hf O O O Hf Hf Hf O Hf O Hf O Hf Hf Hf Hf O O Hf O O O Ba O O O Ba Ba O B B O Ba Ba Ba O", "tags": "10000011001001100010110110111100101010111001000100110000111000100000101021221112222212211222121221111221111112211112122111212222222222111122111111111111111111111", "positions_angstrom": [[8.423, 9.114, 9.879], [5.124, 1.172, 6.488], [5.323, 3.706, 8.826], [8.865, 1.651, 6.191], [7.66, 2.62, 6.71], [10.136, 1.412, 7.161], [6.354, 9.652, 14.422], [2.398, 2.019, 11.922], [8.237, 4.099, 6.458], [4.528, 6.225, 8.832], [8.079, 6.453, 11.032], [8.641, 9.618, 8.318], [7.549, 8.554, 5.467], [5.132, 1.241, 11.546], [5.024, 2.326, 12.682], [0.167, 6.698, 8.852], [8.772, 8.165, 7.616], [3.753, 8.69, 9.293], [3.073, 10.171, 9.708], [9.89, 0.076, 8.04], [9.234, 4.304, 10.354], [5.674, 10.278, 12.011], [0.75, 8.021, 8.056], [9.541, 5.724, 11.122], [1.868, 0.482, 12.275], [2.434, 0.303, 8.352], [7.577, 8.005, 10.756], [10.314, 5.564, 12.527], [2.257, 3.476, 11.222], [1.034, 3.289, 10.219], [5.025, 7.752, 8.877], [9.002, 6.321, 5.648], [6.313, 1.888, 10.543], [10.246, 2.674, 8.19], [9.392, 1.43, 12.333], [6.013, 2.256, 9.023], [8.2, 0.378, 12.817], [3.163, 4.462, 7.429], [10.037, 2.94, 9.827], [4.456, 7.115, 15.982], [1.773, 6.642, 13.454], [3.552, 1.296, 6.108], [1.809, 5.321, 7.127], [4.083, 0.746, 10.386], [9.44, 5.14, 6.676], [1.423, 5.681, 8.68], [2.34, 0.419, 6.742], [5.632, 6.975, 17.047], [8.935, 7.883, 6.008], [7.305, 10.165, 7.594], [1.941, 10.04, 10.87], [0.287, 0.647, 12.677], [4.047, 4.688, 8.821], [1.264, 8.144, 6.507], [5.156, 1.198, 8.126], [0.493, 4.634, 6.406], [6.132, 7.861, 10.04], [6.932, 9.887, 12.96], [9.417, 1.696, 10.668], [9.471, 5.82, 8.154], [0.996, 1.225, 6.337], [10.416, 8.448, 5.603], [2.003, 4.558, 12.396], [2.024, 6.709, 6.26], [6.22, 2.295, 5.998], [6.49, 9.203, 6.546], [7.465, 2.416, 8.314], [5.609, 8.139, 7.401], [10.432, 6.889, 10.397], [2.268, 9.375, 6.22], [6.901, 6.133, 14.059], [5.518, 10.246, 5.811], [4.396, 5.07, 24.483], [5.51, 5.111, 20.806], [6.88, 10.318, 22.716], [8.355, 3.319, 24.103], [6.808, 8.616, 19.227], [5.148, 6.999, 18.713], [0.416, 6.828, 18.861], [1.63, 3.316, 22.717], [4.398, 8.568, 24.48], [6.877, 3.32, 22.72], [9.603, 3.327, 22.515], [4.398, 1.568, 24.48], [2.981, 8.434, 20.212], [5.765, 5.07, 23.01], [4.356, 10.321, 22.523], [6.358, 1.331, 17.006], [6.522, 8.345, 17.133], [1.63, 6.815, 22.719], [1.956, 1.564, 24.53], [9.65, 1.571, 24.469], [7.952, 10.256, 18.755], [0.517, 5.066, 23.002], [0.219, 1.562, 20.917], [7.21, 8.57, 24.531], [1.955, 5.063, 24.532], [8.204, 1.549, 20.532], [2.732, 3.118, 18.787], [5.43, 1.599, 20.761], [1.488, 1.585, 19.358], [0.52, 8.565, 23.0], [4.352, 6.821, 22.525], [0.253, 5.052, 20.828], [8.249, 8.59, 20.682], [1.94, 5.113, 17.089], [6.68, 1.579, 18.907], [1.875, 8.633, 17.067], [9.439, 6.814, 20.384], [0.52, 1.565, 22.999], [7.211, 1.568, 24.53], [5.494, 8.527, 20.892], [5.38, 3.386, 18.83], [9.308, 10.328, 20.401], [4.101, 3.299, 20.368], [1.956, 8.567, 24.531], [2.999, 5.236, 20.166], [6.879, 6.818, 22.721], [1.633, 10.316, 22.714], [1.399, 4.88, 18.929], [7.912, 3.337, 18.78], [0.17, 10.454, 18.847], [9.649, 5.071, 24.476], [9.288, 3.294, 20.395], [9.65, 8.567, 24.471], [8.356, 6.817, 24.104], [4.35, 3.324, 22.525], [9.603, 6.82, 22.515], [7.208, 5.068, 24.533], [3.101, 3.315, 24.109], [8.357, 10.317, 24.101], [5.768, 1.568, 23.009], [9.606, 10.319, 22.515], [3.103, 10.315, 24.106], [0.244, 8.605, 20.82], [6.835, 4.993, 19.12], [2.919, 1.594, 20.806], [4.176, 6.84, 20.471], [3.102, 6.815, 24.109], [5.768, 8.569, 23.008], [4.07, 10.351, 20.411], [8.257, 5.042, 20.638], [0.183, 3.214, 18.881], [1.412, 8.794, 18.913], [8.698, 7.586, 15.078], [5.396, 10.231, 18.957], [7.406, 8.48, 12.278], [4.001, 8.061, 13.275], [3.386, 4.173, 10.247], [9.054, 2.773, 13.086], [2.742, 10.231, 13.384], [6.976, 3.946, 12.511], [0.694, 6.882, 15.793], [7.889, 6.817, 18.964], [7.786, 6.886, 14.547], [1.229, 5.634, 12.783], [6.306, 5.49, 17.113], [8.188, 10.272, 16.062], [4.161, 4.07, 16.477], [4.287, 9.953, 16.511], [2.73, 0.044, 18.814]]}, "structure_after_r2SCAN": {"cell_angstrom": [10.5, 10.5, 30.0], "elements": "O Si O O Si Si O O O O O Si O Si O Si O O Si O O O O Si Si O Si O Si O Si O O O Si Si O O Si O O O Si O Si O Si Si Si O O O Si Si O O O Si O O O O O O O Si O O O O O O O O O Hf Hf O O O O O O O O Hf O O O O O O O Hf O O O O O O Hf Hf O O O O Hf O Hf Hf O O O Hf Hf O O O O Hf O O O Hf O Hf O O O Hf Hf Hf O Hf O Hf O Hf Hf Hf Hf O O Hf O O O Ba O O O Ba Ba O B B O Ba Ba Ba O", "tags": "10000011001001100010110110111100101010111001000100110000111000100000101021221112222212211222121221111221111112211112122111212222222222111122111111111111111111111", "positions_angstrom": [[8.444, 9.086, 9.861], [5.124, 1.172, 6.488], [5.323, 3.706, 8.826], [8.865, 1.651, 6.191], [7.66, 2.62, 6.71], [10.136, 1.412, 7.161], [6.322, 9.59, 14.199], [2.561, 2.135, 11.975], [8.237, 4.099, 6.458], [4.528, 6.225, 8.832], [8.061, 6.35, 10.884], [8.641, 9.618, 8.318], [7.549, 8.554, 5.467], [5.28, 1.053, 11.519], [5.2, 1.908, 12.829], [0.167, 6.698, 8.852], [8.772, 8.165, 7.616], [3.753, 8.69, 9.293], [3.07, 10.169, 9.712], [9.89, 0.076, 8.04], [9.448, 4.307, 10.355], [5.944, 10.097, 11.7], [0.75, 8.021, 8.056], [9.548, 5.731, 11.122], [1.859, 0.651, 12.243], [2.434, 0.303, 8.352], [7.611, 7.934, 10.697], [10.185, 5.682, 12.602], [2.258, 3.512, 11.187], [1.159, 3.047, 10.13], [5.025, 7.752, 8.877], [9.002, 6.321, 5.648], [6.294, 1.944, 10.553], [10.246, 2.674, 8.19], [9.297, 1.497, 12.294], [6.013, 2.256, 9.023], [8.324, 0.246, 12.729], [3.163, 4.462, 7.429], [10.106, 2.907, 9.816], [3.37, 8.297, 15.622], [1.701, 6.517, 13.644], [3.552, 1.296, 6.108], [1.809, 5.321, 7.127], [4.129, 0.671, 10.418], [9.44, 5.14, 6.676], [1.423, 5.681, 8.68], [2.34, 0.419, 6.742], [4.555, 8.259, 16.693], [8.935, 7.883, 6.008], [7.305, 10.165, 7.594], [1.922, 10.152, 10.876], [0.306, 0.951, 12.64], [4.047, 4.688, 8.821], [1.264, 8.144, 6.507], [5.156, 1.198, 8.126], [0.493, 4.634, 6.406], [6.15, 7.831, 10.018], [7.062, 9.741, 12.833], [9.361, 1.727, 10.634], [9.471, 5.82, 8.154], [0.996, 1.225, 6.337], [10.416, 8.448, 5.603], [1.789, 4.586, 12.283], [2.024, 6.709, 6.26], [6.22, 2.295, 5.998], [6.49, 9.203, 6.546], [7.465, 2.416, 8.314], [5.609, 8.139, 7.401], [10.448, 6.902, 10.404], [2.268, 9.375, 6.22], [5.778, 6.202, 13.886], [5.518, 10.246, 5.811], [3.146, 6.418, 24.024], [4.272, 6.437, 20.368], [5.63, 11.666, 22.257], [7.105, 4.667, 23.643], [5.588, 9.975, 18.847], [3.992, 8.244, 18.296], [-0.809, 8.173, 18.455], [0.38, 4.663, 22.258], [3.148, 9.915, 24.021], [5.627, 4.668, 22.261], [8.352, 4.675, 22.056], [3.148, 2.916, 24.021], [1.762, 9.73, 19.64], [4.515, 6.418, 22.551], [3.105, 11.669, 22.064], [5.33, 2.664, 16.521], [5.312, 9.697, 16.75], [0.38, 8.163, 22.26], [0.706, 2.911, 24.071], [8.4, 2.919, 24.01], [6.742, 11.58, 18.336], [-0.733, 6.414, 22.543], [-1.007, 2.898, 20.442], [5.96, 9.918, 24.072], [0.705, 6.411, 24.073], [6.976, 2.893, 20.064], [1.521, 4.458, 18.312], [4.193, 2.935, 20.304], [0.271, 2.923, 18.877], [-0.73, 9.913, 22.54], [3.102, 8.169, 22.065], [-0.979, 6.389, 20.375], [7.018, 9.953, 20.287], [0.854, 6.602, 16.713], [5.492, 2.926, 18.454], [0.56, 9.93, 16.529], [8.22, 8.167, 19.941], [-0.73, 2.913, 22.54], [5.961, 2.916, 24.071], [4.23, 9.879, 20.436], [4.183, 4.719, 18.382], [8.105, 11.673, 19.948], [2.879, 4.628, 19.907], [0.706, 9.915, 24.071], [1.761, 6.562, 19.729], [5.629, 8.166, 22.261], [0.383, 11.664, 22.255], [0.171, 6.241, 18.48], [6.715, 4.685, 18.337], [-1.068, 11.791, 18.34], [8.399, 6.419, 24.017], [8.081, 4.638, 19.931], [8.4, 9.915, 24.012], [7.106, 8.165, 23.644], [3.1, 4.672, 22.066], [8.353, 8.168, 22.056], [5.958, 6.416, 24.074], [1.851, 4.662, 23.65], [7.106, 11.665, 23.641], [4.517, 2.916, 22.55], [8.356, 11.667, 22.056], [1.852, 11.663, 23.647], [-0.977, 9.98, 20.349], [5.636, 6.33, 18.718], [1.684, 2.922, 20.325], [2.928, 8.155, 20.028], [1.852, 8.163, 23.65], [4.518, 9.917, 22.549], [2.841, 11.687, 19.925], [7.035, 6.383, 20.209], [-1.025, 4.562, 18.413], [0.158, 10.11, 18.396], [7.958, 6.964, 15.003], [4.184, 11.593, 18.487], [7.622, 8.328, 12.244], [3.943, 8.24, 13.207], [3.401, 4.255, 10.278], [8.723, 2.768, 13.064], [2.605, 10.416, 13.436], [6.626, 4.006, 12.559], [-0.097, 8.051, 14.971], [6.665, 8.187, 18.572], [6.831, 6.639, 14.518], [1.096, 5.637, 12.865], [5.265, 6.808, 16.685], [7.093, 11.531, 15.787], [2.956, 5.428, 16.061], [2.958, 11.073, 16.025], [1.498, 1.367, 18.317]]}, "run_times": ["melt and quench of 2 cells with the learned potential PET-MAD, 64 runs (161 atoms): 2,412 to 5,776 s each on 4 vCPUs (AMD EPYC, Intel Xeon).", "r²SCAN relaxation, 127 runs (161 atoms): 145 to 1,361 s each on 16 vCPUs (AMD EPYC, Intel Xeon).", "HSE06 single point, 4 runs (161 atoms): 415 to 1,049 s each on 16 vCPUs (AMD EPYC, Intel Xeon)."]}